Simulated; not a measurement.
{"formula": "ScHf3", "space_group": "Pmm2", "property": "Bader charges", "method": {"name": "r²SCAN, with Bader's analysis of the density", "program": "our DFT code", "known_error": "In our tests on over 100 crystals, our DFT code's and VASP's mean charges of an element differed by 0.01 e in the median, and by about 0.3 e at most, in perchlorates, where our DFT code's match a calculation with all the electrons."}, "notes": ["Sites are numbered by element in the order of the structure's list, and are given only where an element's atoms differ by 0.05 e or more.", "A Bader charge is not an oxidation state: in a salt it's usually smaller, and in an alloy it also counts how the atoms share the space.", "Our own script averages the atoms' charges, and gives any maximum of the density on a bond between two like atoms of a non-metal or metalloid to those atoms.", "Electrons between the atoms, as in an electride, count as an atom's unless the density has a maximum there.", "The values leave out spin–orbit coupling."], "values": {"mean_charges_e": {"Sc": 1.21, "Hf": -0.4}, "charges_of_unlike_sites_e": {"Hf1": -0.19, "Hf2": -0.49, "Hf3": -0.52}, "mean_basin_volumes_Å3": {"Sc": 13.2, "Hf": 25.8}}, "structure": {"cell": {"a": 3.214, "b": 5.041, "c": 5.597}, "sites": [["Sc", "1a", 0, 0, 0], ["Hf", "1b", 0, 0.5, 0.3313], ["Hf", "1c", 0.5, 0, 0.4956], ["Hf", "1d", 0.5, 0.5, 0.825]], "relaxed_in": "r²SCAN", "starting_structure": "a calculated one from the Alexandria database"}, "ground_state": {"method": "r²SCAN", "program": "our DFT code", "energy_above_hull_meV_per_atom": 9, "magnetic_order": "none"}, "run_times": {"this_property": ["Our DFT code, r²SCAN single point with Bader charges (4 atoms, 2,340 k-points): 94 s on 4 vCPUs (Intel Xeon)."]}}